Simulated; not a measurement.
{"formula": "CaNiAs", "space_group": "P6_3/mmc", "property": "plasma frequency and Fermi velocity", "method": {"name": "r²SCAN", "program": "The DFT code and BoltzTraP2 26.3.1", "known_error": "In our tests on 28 metals, its plasma frequencies missed the measured ones by 13% in the median and were mostly too high, most of all in the magnets Fe and FeSn, at 1.7 and 2.6 times the measured."}, "notes": ["BoltzTraP2 interpolated the bands from 165 irreducible k-points. The sums over the Fermi surface are at 300 K, without spin–orbit coupling. The plasma frequency is Drude's, unscreened. All electrons are taken to have one mean free path λ, which isn't calculated. Correlations that make electrons heavier are left out.", "These are the figures of the magnetic order that is given, and can change much with that order."], "caution": "The crystal's structure or ground state is in some doubt; see the notes after the results.", "structure": {"cell": {"a": 3.984, "c": 8.423}, "sites": [["Ca", "2a", 0, 0, 0], ["Ni", "2c", "1/3", "2/3", 0.25], ["As", "2d", "1/3", "2/3", 0.75]], "relaxed_in": "r²SCAN", "starting_structure": "a calculated one from the Alexandria database"}, "values": {"plasma_frequency_eV": 4.61, "rms_fermi_velocity_1e5_m_per_s": 5.1, "resistivity_times_mean_free_path_1e-16_ohm_m2": 13.8, "lowest_plasma_frequency_eV": 1.76, "highest_plasma_frequency_eV": 5.51, "resistivity_times_mean_free_path_along_best_axis_1e-16_ohm_m2": 10.1, "resistivity_times_mean_free_path_along_worst_axis_1e-16_ohm_m2": 50.2, "spin_polarisation_of_current_percent": -11}, "ground_state": {"method": "r²SCAN", "program": "dft", "energy_above_hull_meV_per_atom": 0, "magnetic_order": "ferromagnetic", "kind_of_order_is_decided_in_this_method": false}, "notes_on_the_results": {"notes": ["The plasma frequency is 5.51 eV in the ab plane and 1.76 along c, with a root mean square of 4.61.", "The resistivity times λ is 10.1 × 10⁻¹⁶ Ω m² in the ab plane and 50.2 along c, with a harmonic mean of 13.8.", "The mean plasma frequency is 3.07 eV for the majority spin and 3.44 eV for the minority spin, which add in squares. In these sums the two spins have 0.20 and 0.40 states per eV and atom, with root-mean-square velocities of 5.89 and 4.65 × 10⁵ m/s. With one relaxation time, the current's spin polarisation is 11%, in favour of the minority spin.", "The remaining notes are on the crystal's structure and ground state.", "The magnetic order is undecided, since the lowest states are too close to rank with confidence. DFT often gives a metal weak moments that the real one lacks, so this one's may not be real."]}, "run_times": {"this_property": ["r²SCAN single point with band energies (6 atoms, 882 k-points, bands at 76 k-points, spin-polarised): 31 s on 4 vCPUs (AMD EPYC).", "r²SCAN single point with band energies, 2 runs (6 atoms, 882 k-points, spin-polarised): 14 s (bands at 165 k-points) and 16 s (bands at 320 k-points) on 16 vCPUs (AMD EPYC).", "BoltzTraP2, band interpolation and Boltzmann transport, 2 runs (6 atoms, 8 bands): 7 s (76 irreducible k-points) and 9 s (165 irreducible k-points) on 4 vCPUs (AMD EPYC).", "Together these used 11 vCPU-minutes."]}}